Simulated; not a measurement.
{"formula": "Ba9Sb3N2", "space_group": "P-3m1", "property": "relaxed structure and formation energy", "method": {"name": "r²SCAN+rVV10", "program": "dft"}, "notes": ["A learned potential took the relaxation's first steps, and DFT finished it. No distortion of lower symmetry was looked for, except any that an order of spins or orbitals brings, so the crystal may be unstable against one.", "The values with spin–orbit coupling rest on a further run, with no atom moved and the spins started along c. All the others leave it out.", "The hull is built from a list of measured and predicted phases of these elements, in the same method. Most of those were relaxed by a learned potential and then loosely by DFT, which in a few left the potential's cell as it was.", "The states at the Fermi level are averaged over about 0.1 eV.", "A label such as Ba1 counts that element's sites, in the structure's order.", "The formation energy is relative to bcc Ba, rhombohedral Sb and N₂ molecules.", "Our list of phases has no other structure of this formula, so none was compared.", "r²SCAN+rVV10 can give a metal moments that are too large, or that the real one lacks, and can choose the wrong order."], "structure": {"cell": {"a": 7.699, "c": 9.483}, "sites": [["Ba", "3e", 0.5, 0, 0], ["Ba", "6i", 0.1711, 0.8289, 0.3254], ["Sb", "1a", 0, 0, 0], ["Sb", "2d", "1/3", "2/3", 0.6672], ["N", "2d", "1/3", "2/3", 0.1819]], "relaxed_in": "r²SCAN+rVV10", "before_relaxation": {"source": "a calculated one from the Alexandria database", "space_group": "P-3m1", "cell": {"a": 7.854, "c": 9.641}, "sites": [["Ba", "3e", 0.5, 0, 0], ["Ba", "6i", 0.1718, 0.8282, 0.3252], ["Sb", "1a", 0, 0, 0], ["Sb", "2d", "1/3", "2/3", 0.6668], ["N", "2d", "1/3", "2/3", 0.1804]]}}, "values": {"formation_energy_eV_per_atom": -0.989, "energy_above_hull_meV_per_atom": 61, "cohesive_energy_eV_per_atom": 3.7, "band_gap_eV": 0.0, "states_at_fermi_level_per_eV_per_atom": 0.48, "unenhanced_sommerfeld_coefficient_mJ_per_K2_per_mol_of_atoms": 1.14, "density_g_per_cm3": 5.56, "volume_Å3_per_atom": 34.77, "magnetic_order": "ferromagnetic", "kind_of_order_is_decided_in_this_method": true, "net_moment_μB_per_formula_unit": 1.03, "formation_energy_with_spin_orbit_eV_per_atom": -0.989, "band_gap_with_spin_orbit_eV": 0.0, "states_at_fermi_level_with_spin_orbit_per_eV_per_atom": 0.49, "dimensions_of_bonding": 3, "is_polar": false, "nearest_neighbours_Å": {"Ba–N": 2.56, "Ba–Sb": 3.84}, "neighbours": {"Ba1": "2 N at 2.81 Å (180° apart), 8 Ba (4 at 3.79 and 4 at 3.85 Å) and 4 Sb (2 at 3.85 and 2 at 3.86 Å)", "Ba2": "1 N at 2.56 Å, 4 Ba (2 at 3.75 and 2 at 3.79 Å) and 4 Sb (1 at 3.84, 2 at 3.85 and 1 at 3.90 Å)", "Sb1": "12 Ba (6 at 3.84 and 6 at 3.85 Å) [cuboctahedron]", "Sb2": "12 Ba (6 at 3.85, 3 at 3.86 and 3 at 3.90 Å) [cuboctahedron]", "N": "6 Ba (3 at 2.56 and 3 at 2.81 Å) [NBa₆ octahedron, uneven bonds, angles 86 to 94°]"}, "lowest_mixture_of_other_formulas": [{"formula": "Ba3SbN", "space_group": "P6_3/mmc", "share_of_atoms": 0.714, "formation_energy_eV_per_atom": -1.132, "structure_is_from": "the Materials Project"}, {"formula": "Ba5Sb3", "space_group": "P6_3/mcm", "share_of_atoms": 0.191, "formation_energy_eV_per_atom": -1.262, "structure_is_from": "the Materials Project"}, {"formula": "Ba", "share_of_atoms": 0.095}], "energy_above_that_mixture_meV_per_atom": 61}, "notes_on_the_results": {"on_the_method": {"known_error": "On compounds with a large volume per atom in our tests, it missed measured formation enthalpies by 0.06 eV per atom and volumes by 1.7% on average. Its competing phases and elements may have used any of our builds. Put on one zero, their energies agreed within 0.13 meV per atom in nine of ten, but about one magnetic run in fifty ended in another state."}}, "run_times": {"relaxation_and_ground_state": ["The learned potential PET-MAD, first guess at the structure, which DFT may not use (14 atoms): 13 s on 4 vCPUs (AMD EPYC).", "r²SCAN+rVV10 single point (14 atoms, 18 k-points, spin-polarised): 27 s on 4 vCPUs (Intel Xeon).", "r²SCAN+rVV10 single point, 12 runs: from 13 s (14 atoms, 5×5×5 k-mesh, light settings) to 74 s (14 atoms, 5×5×5 k-mesh, spin-polarised, light settings) on 16 vCPUs (Intel Xeon), summing to 5.2 min.", "r²SCAN+rVV10 relaxation, 2 runs (14 atoms, 100 k-points): 28 s (6 steps) and 29 s (spin-polarised, 4 steps) on 16 vCPUs (Intel Xeon).", "r²SCAN+rVV10 single point with band energies (14 atoms, 243 k-points, bands at 84 k-points, spin-polarised): 60 s on 16 vCPUs (Intel Xeon).", "r²SCAN+rVV10 single point with density of states (14 atoms, 36 k-points, 288-point k-mesh for the density of states, spin-polarised): 30 s on 16 vCPUs (Intel Xeon).", "r²SCAN+rVV10+SOC single point with density of states (14 atoms, 36 k-points, 288-point k-mesh for the density of states): 69 s on 16 vCPUs (Intel Xeon).", "Together these used 2.4 vCPU-hours."]}}